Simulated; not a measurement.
{"formula": "Cu6AuZn12", "space_group": "R-3", "property": "orbital make-up of the electronic states", "method": {"name": "r²SCAN, with Löwdin's projections of the states", "program": "our DFT code", "known_error": "In our tests on 61 crystals, our DFT code and VASP agreed within 0.05 eV on a centre and 1 point on a share nine times in ten, but another choice of orbitals often changes a share by 10 to 60% of itself, and typically moves a centre by 0.1 eV, or by 0.3 for an early metal's d and 0.7 for a metal's p."}, "notes": ["Our DFT code projects the states on free atoms' orbitals, made orthogonal by Löwdin's method, and our own script averages over energy, so counts and shares are approximate.", "A shell's centre is the mean energy of the middle 80% of its filled states, over all its element's atoms, and its marks are the means around their 10% and 90% points. Its count includes its share of the bonds, so a formally empty shell has one too.", "In our tests against measurement (in arXiv:1505.05245 and arXiv:2007.11150), r²SCAN put the d states of Zn and Cd 1.6 to 3.2 eV too high.", "Energies are from the Fermi level, and states are counted down to −12 eV, or −17 for Zn 3d. A shell may have gaps between its marks, so its centre is a mean and needn't be a level. Weight in a distant band can pull a mark far out, and the centre too.", "Densities of states are of both spins, and are converged to about 5%, except beside narrow peaks and in dips. Those at the Fermi level are averaged over about 0.1 eV, so beside a steep edge they take in its tail.", "These states are calculated without spin–orbit coupling, which would split Au 5d."], "caution": "Some of these results are doubtful; see the notes after them.", "structure": {"cell": {"a": 11.554, "c": 6.484}, "sites": [["Cu", "18f", 0.0337, 0.2787, 0.3289], ["Au", "3a", 0, 0, 0], ["Zn", "18f", 0.0132, 0.1435, 0.6601], ["Zn", "18f", 0.0633, 0.5597, 0.6713]], "relaxed_in": "r²SCAN", "starting_structure": "a calculated one from the Alexandria database"}, "values": {"filled_shells": {"Cu 3d": {"electrons_per_atom": 9.8, "centre_eV": -3.49, "lower_mark_eV": -4.5, "upper_mark_eV": -2.6}, "Au 5d": {"electrons_per_atom": 9.8, "centre_eV": -5.72, "lower_mark_eV": -8.0, "upper_mark_eV": -4.2}, "Zn 3d": {"electrons_per_atom": 10.0, "centre_eV": -7.98, "lower_mark_eV": -8.6, "upper_mark_eV": -7.3}}, "states_at_the_fermi_level_per_eV_per_atom": 0.23, "mean_states_per_eV_per_atom_in_ranges_from_the_fermi_level": {"−1.5 to 0 eV": 0.26, "−0.3 to 0 eV": 0.24, "0 to 0.3 eV": 0.22, "0 to 1.5 eV": 0.24}, "shares_at_the_fermi_level_percent": {"Cu 3d": 8, "Zn 3d": 1, "Au 5d": 1, "the rest": 89}, "states_at_the_fermi_level_per_eV_per_atom_of_its_element": {"Cu 3d": 0.059, "Au 5d": 0.05, "Zn 3d": 0.005}}, "ground_state": {"method": "r²SCAN", "program": "our DFT code", "energy_above_hull_meV_per_atom": 49, "magnetic_order": "none"}, "notes_on_the_results": {"notes": ["Within 1.5 eV of the Fermi level the density of states, per eV and atom and averaged over about 0.1 eV, is highest (0.31) at −1.30 eV. Within 1.5 eV of the Fermi level it is lowest (0.20) at +0.55 eV.", "The rest of the states lies in shells that aren't named, such as most elements' outer s, or in no orbital, as between the atoms. At the Fermi level it is so large that the named shells are a poor description. Most metals' empty p shells aren't projected on, so their neighbours' counts and shares take in part of that weight."]}, "run_times": {"this_property": ["Our DFT code, r²SCAN single point with density of states (19 atoms, 7×7×7 k-mesh, 12×12×12 k-mesh for the density of states): 92 s on 16 vCPUs (Intel Xeon)."]}}